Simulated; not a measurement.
{"formula": "CrTiVSe4", "space_group": "Cm", "property": "electric field gradients and quadrupole couplings", "method": {"name": "r²SCAN", "program": "dft", "known_error": "In our tests on 74 crystals, none a known magnet or with a U, 83 quadrupole couplings lay typically 10% from the measured ones, but small ones can be far off, and in four salts with nearly degenerate d orbitals Fe's Mössbauer splittings were mostly 1.6 to 3 times too large."}, "notes": ["The gradients are for atoms at rest. Vzz is the tensor's principal value of largest size. A coupling is the size of eQVzz/h, for the isotope's tabulated quadrupole moment Q (Stone, IAEA, INDC(NDS)-0833, 2021). A site's number counts its element's sites in the structure's order.", "The gradients are those of the magnetic state, whose order, uneven filling of the orbitals or slight distortion can give a site a gradient or an asymmetry that the structure's symmetry forbids. Where it makes a site's atoms differ, the largest is given. An NQR line leaves out the hyperfine field of that order, which would split it.", "The remaining notes are on the crystal's structure and ground state.", "r²SCAN can choose the wrong magnetic order, or give one to a crystal that really has none."], "caution": "The crystal's structure or ground state is in some doubt; see the notes after the results.", "structure": {"cell": {"a": 13.449, "b": 3.649, "c": 6.382, "beta": 117.01}, "sites": [["Cr", "2a", 0, 0, 0], ["Ti", "2a", 0.4848, 0, 0.4303], ["V", "2a", 0.742, 0, 0.7253], ["Se", "2a", 0.1095, 0, 0.7518], ["Se", "2a", 0.3799, 0, 0.7032], ["Se", "2a", 0.6237, 0, 0.2631], ["Se", "2a", 0.861, 0, 0.1708]], "relaxed_in": "r²SCAN", "starting_structure": "a calculated one, made by putting other elements into a structure from the Materials Project or the Crystallography Open Database and relaxing it with the learned potential PET-OMat"}, "values": {"sites": {"Cr": {"Vzz_1e21_V_per_m2": 0.66, "asymmetry": 0.72, "isotope": "53Cr", "quadrupole_coupling_size_MHz": 2.4, "highest_NQR_line_MHz": 1.3}, "Ti": {"Vzz_1e21_V_per_m2": -4.53, "asymmetry": 0.46, "isotope": "49Ti", "quadrupole_coupling_size_MHz": 27.1, "highest_NQR_line_MHz": 5.67}, "V": {"Vzz_1e21_V_per_m2": 0.69, "asymmetry": 0.01, "Vzz_axis": "at 67° to its shortest bond (to Se)", "isotope": "51V", "quadrupole_coupling_size_MHz": 0.87, "highest_NQR_line_MHz": 0.186}, "Se1": {"Vzz_1e21_V_per_m2": 4.73, "asymmetry": 0.67}, "Se2": {"Vzz_1e21_V_per_m2": -5.08, "asymmetry": 0.58}, "Se3": {"Vzz_1e21_V_per_m2": -9.7, "asymmetry": 0.01}, "Se4": {"Vzz_1e21_V_per_m2": 11.0, "asymmetry": 0.53}}}, "ground_state": {"method": "r²SCAN", "program": "dft", "energy_above_hull_meV_per_atom": 26, "magnetic_order": "antiferromagnetic"}, "notes_on_the_results": {"notes": ["By Löwdin's projections, V's d orbitals hold 3.79 electrons, and dxy + dx²−y² − (dxz + dyz)/2 − dz² is +0.04, with z along the axis of Vzz. These counts move charge from anions to cations, so they compare only between sites with like neighbours, and to about 0.03 electron. A positive imbalance makes Vzz more positive, but uneven p orbitals, which aren't counted, often outweigh it.", "The remaining notes are on the crystal's structure and ground state.", "Against the structure on which the magnetic orders were first compared, the lowest one's relaxation shifts atoms by up to 0.10 Å.", "Calculated moments can open a gap as narrow as this crystal's in one that is really a metal, as r²SCAN's do in TaSe₂, though a real gap may also be wider."]}, "run_times": {"this_property": ["r²SCAN single point with electric field gradients (14 atoms, 160 k-points, spin-polarised): 42 s on 16 vCPUs (AMD EPYC).", "r²SCAN single point (14 atoms, 160 k-points, spin-polarised): 52 s on 16 vCPUs (AMD EPYC).", "Together these used 25 vCPU-minutes."]}}